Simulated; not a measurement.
{"formula": "LaAgSbF", "space_group": "P4/nmm", "property": "Bader charges", "method": {"name": "r²SCAN, with Bader's analysis of the density", "program": "our DFT code", "known_error": "In our tests on over 100 crystals, our DFT code's and VASP's mean charges of an element differed by 0.01 e in the median, and by about 0.3 e at most, in perchlorates, where our DFT code's match a calculation with all the electrons."}, "notes": ["A Bader charge is not an oxidation state: in a salt it's usually smaller, and in an alloy it also counts how the atoms share the space.", "Our own script averages the atoms' charges, and gives any maximum of the density on a bond between two like atoms of a non-metal or metalloid to those atoms.", "The values leave out spin–orbit coupling.", "The remaining notes are on the crystal's structure and ground state.", "r²SCAN puts Cu's and Ag's filled d levels too high, so such a compound's gap is typically 0.6 to 1.1 eV too narrow, and can close."], "structure": {"origin_choice": 2, "cell": {"a": 4.298, "c": 9.291}, "sites": [["La", "2c", 0.25, 0.25, 0.3374], ["Ag", "2a", 0.75, 0.25, 0], ["Sb", "2c", 0.25, 0.25, 0.797], ["F", "2b", 0.75, 0.25, 0.5]], "relaxed_in": "r²SCAN", "starting_structure": "a calculated one from the Alexandria database"}, "values": {"mean_charges_e": {"La": 1.87, "Ag": -0.08, "Sb": -0.93, "F": -0.86}, "mean_basin_volumes_Å3": {"La": 21.2, "Ag": 20.2, "Sb": 31.2, "F": 13.2}}, "ground_state": {"method": "r²SCAN", "program": "our DFT code", "energy_above_hull_meV_per_atom": 54, "magnetic_order": "none"}, "run_times": {"this_property": ["Our DFT code, r²SCAN single point with Bader charges (8 atoms, 512 k-points): 30 s on 4 vCPUs (Intel Xeon)."]}}